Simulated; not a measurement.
{"formula": "ScAl7N8", "space_group": "Cm", "property": "a dopant's or impurity's charge states, levels and formation energy", "of": {"defect": "Pb on Al's site", "site": ["Al", "2a", 0.5068, 0, 0.0055]}, "series": ["Guests on Al's site in ScAl7N8 (Cm)", "Pb on Al's site in different crystals"], "results": {"r²SCAN": {"method": {"name": "r²SCAN supercell at one k-point, searched from several starting structures in PBEsol, corrected for its size, and set against HSE06's band edges, with the energies of the states that are stable or nearly so from a larger supercell of 128 atoms", "program": "VASP 6.6.1 for the supercells and the alignment of the band edges, and our DFT code for the host's permittivities, gap in HSE06 and competing phases, with our own scripts for the search, the relaxations and the size correction", "known_error": "As it's run here, 16 levels of single donors were 0.12 eV from measured ones on average, or 39% of their mean depth. It gave no value for 4 more, which may be the harder ones. The tests of the method as it's run here weren't blind: the calculation, and our rules for which values count, were refined after results on those cases had been seen, though nothing was fitted to them. With earlier builds and no larger supercell, a blind test missed our pass mark on 20 donors, whose depths were 0.15 eV from measured ones on average (75% of the mean depth). Formation energies were checked only for 8 interstitial 3d metals in Si, and were 0.43 eV (16%) from measured ones on average, and mostly too low.", "formation_energies": "They are VASP's, all lowered by 0.07 eV, which is our DFT code's difference from it on single points at a charge of +1, each with its own elements. That is because VASP's PAW files here are lighter."}, "values": {"host_band_gap_in_HSE06_eV": 5.35, "stable_charges": [1, 0, -1, -2], "transition_levels": [{"charges": "+1/0", "above_valence_band_eV": 3.06, "below_conduction_band_eV": 2.28}, {"charges": "0/-1", "above_valence_band_eV": 3.42, "below_conduction_band_eV": 1.93}, {"charges": "-1/-2", "above_valence_band_eV": 5.23, "below_conduction_band_eV": 0.11}], "formation_energy_with_fermi_level_at_valence_band_top_eV": {"+1": 1.14, "0": 4.2, "-1": 7.62, "-2": 12.86, "-3": 18.43}, "formation_energy_with_fermi_level_in_mid_gap_eV": 3.81, "growth_for_these_energies": {"favours_the_defect": "most", "chemical_potentials_from_elements_at_0_K_eV": {"Pb": 0.0, "Al": -2.23}, "in_equilibrium_with": ["the phases into which the crystal would decompose, in its place", "N₂ gas at 1000 K and 1 bar", "elemental Pb", "solid AlN from the Materials Project"]}, "unpaired_electrons": {"+1": 0, "0": 1, "-1": 0, "-2": 1}, "capture_of_a_carrier": {"charge_before": 0, "captures": "hole", "zero_phonon_line_eV": 3.06, "relaxation_energy_eV": 0.82, "mean_phonon_energy_meV": 64, "huang_rhys_factor": 13.0, "classical_barrier_to_nonradiative_capture_eV": 1.52, "emission_peak_if_radiative_eV": 2.24, "emission_width_at_300_K_eV": 0.59}}, "bader_charges": {"method": "Bader's partition of r²SCAN's density in our DFT code, on VASP's structures and spins, in units of e. They are usually much smaller than formal charges.", "by_the_cell's_charge": {"+1": {"guest": 1.57, "atom_that_it_replaces": 2.5, "nearest_neighbours": [{"element": "N", "count": 4, "mean_charge": -2.02, "in_the_perfect_crystal": -2.42}]}, "0": {"guest": 1.17, "atom_that_it_replaces": 2.5, "nearest_neighbours": [{"element": "N", "count": 4, "mean_charge": -2.09, "in_the_perfect_crystal": -2.42}]}, "−1": {"guest": 0.93, "atom_that_it_replaces": 2.5, "nearest_neighbours": [{"element": "N", "count": 4, "mean_charge": -2.2, "in_the_perfect_crystal": -2.42}]}, "−2": {"guest": 0.48, "atom_that_it_replaces": 2.5, "nearest_neighbours": [{"element": "N", "count": 4, "mean_charge": -2.23, "in_the_perfect_crystal": -2.42}]}}}, "second_code": {"method": "Our DFT code repeated the stable states in r²SCAN as single points on VASP's structures and spins, with its own PAW files and its own energies of the elements. It then searched each for a lower electronic state, with the spin free and the atoms held. The structures, the band edges, any change in a larger supercell and any hydrogen-like estimate are taken from the first calculation, so those aren't checked.", "levels_above_valence_band": {"(+1/0)": {"VASP_eV": 3.06, "dft_eV": 3.08, "difference_as_percent_of_the_gap": 0.2}, "(0/−1)": {"VASP_eV": 3.42, "dft_eV": 3.41, "difference_as_percent_of_the_gap": -0.2}, "(−1/−2)": {"VASP_eV": 5.23, "dft_eV": 5.24, "difference_as_percent_of_the_gap": 0.1}}, "formation_energy_from_the_elements_in_mid_gap": {"VASP_eV": 6.1, "dft_eV": 6.04, "difference_as_percent": -1.1}, "search_by_charge": {"+1": "It found no state more than 0.05 eV lower.", "0": "It found no state more than 0.05 eV lower.", "−1": "It found no state more than 0.05 eV lower.", "−2": "It found no state more than 0.05 eV lower."}}, "g0w0": {"method": "Our DFT code ran G₀W₀ from r²SCAN, without spin–orbit coupling, on the host's own cell, with a k-mesh of 3×3×3, and on the defect's closed shells, with the supercell's 64 sites and one k-point. A closed shell's quasiparticle gives the level with the atoms held, and our own code corrects that for the cell's size, taking its charge as a point. VASP's energy of the relaxation that follows is added where an electron leaves, and subtracted where one arrives. A level that takes several electrons at once is the mean of its steps. These levels weren't converged in the cell's size or checked against measurements, and a d or f level can depend strongly on the functional from which G₀W₀ starts.", "host's_gap_eV": 5.98, "levels": {"(+1/0)": {"r²SCAN's_level_as_percent_of_HSE06's_gap": 57, "G₀W₀'s_level_above_its_valence_band_eV": 3.31, "as_percent_of_its_gap": 55, "steps": [{"from_charge": 1, "to_charge": 0, "G₀W₀'s_level_with_the_atoms_held_eV": 4.12, "r²SCAN's_relaxation_energy_eV": 0.91, "change_in_a_larger_supercell_eV": 0.1}]}, "(0/−1)": {"r²SCAN's_level_as_percent_of_HSE06's_gap": 64, "G₀W₀'s_level_above_its_valence_band_eV": 3.58, "as_percent_of_its_gap": 60, "steps": [{"from_charge": -1, "to_charge": 0, "G₀W₀'s_level_with_the_atoms_held_eV": 2.84, "r²SCAN's_relaxation_energy_eV": 0.63, "change_in_a_larger_supercell_eV": 0.11}]}, "(−1/−2)": {"r²SCAN's_level_as_percent_of_HSE06's_gap": 98, "G₀W₀'s_level_above_its_valence_band_eV": 5.56, "as_percent_of_its_gap": 93, "steps": [{"from_charge": -1, "to_charge": -2, "G₀W₀'s_level_with_the_atoms_held_eV": 6.28, "r²SCAN's_relaxation_energy_eV": 0.83, "change_in_a_larger_supercell_eV": 0.12}]}}}}, "HSE06": {"method": {"name": "HSE06 supercell at one k-point, with the atoms relaxed from where r²SCAN left them after a search in PBEsol, and corrected for its size, with r²SCAN's changes of energy in a larger supercell of 128 atoms", "program": "Our DFT code, after the semilocal runs in VASP 6.6.1, with our own scripts for the search, the relaxations and the size correction", "known_error": "As it's run here, 19 levels of single donors were 0.10 eV from measured ones on average, or 32% of their mean depth. It gave no value for 1 more, which may be the harder ones. The tests of the method as it's run here weren't blind: the calculation, and our rules for which values count, were refined after results on those cases had been seen, though nothing was fitted to them. With an earlier build of VASP, no larger supercell and the atoms held, a blind test missed our pass mark on 20 donors, whose depths were 0.13 eV from measured ones on average (59% of the mean depth)."}, "values": {"host_band_gap_eV": 5.35, "stable_charges": [1, 0, -1, -2], "transition_levels": [{"charges": "+1/0", "above_valence_band_eV": 3.15, "below_conduction_band_eV": 2.19}, {"charges": "0/-1", "above_valence_band_eV": 3.37, "below_conduction_band_eV": 1.97}, {"charges": "-1/-2", "above_valence_band_eV": 5.16, "below_conduction_band_eV": 0.18}], "capture_of_a_carrier": {"charge_before": 0, "captures": "hole", "zero_phonon_line_eV": 3.15, "relaxation_energy_eV": 0.9, "mean_phonon_energy_meV": 65, "huang_rhys_factor": 13.9, "classical_barrier_to_nonradiative_capture_eV": 1.4, "emission_peak_if_radiative_eV": 2.25, "emission_width_at_300_K_eV": 0.62}}}, "DD-RSH-CAM": {"method": {"name": "DD-RSH-CAM supercell at one k-point, with the atoms relaxed from where r²SCAN left them after a search in PBEsol, and corrected for its size, with r²SCAN's changes of energy in a larger supercell of 128 atoms", "program": "Our DFT code, after the semilocal runs in VASP 6.6.1, with our own scripts for the search, the relaxations and the size correction", "known_error": "As it's run here, 20 levels of single donors were 0.15 eV from measured ones on average, or 50% of their mean depth, and mostly too deep. The tests of the method as it's run here weren't blind: the calculation, and our rules for which values count, were refined after results on those cases had been seen, though nothing was fitted to them. With an earlier build of VASP, no larger supercell and the atoms held, a blind test missed our pass mark on 17 donors, whose depths were 0.19 eV from measured ones on average (79% of the mean depth)."}, "values": {"host_band_gap_eV": 6.0, "stable_charges": [1, 0, -1, -2, -3], "transition_levels": [{"charges": "+1/0", "above_valence_band_eV": 3.72, "below_conduction_band_eV": 2.28}, {"charges": "0/-1", "above_valence_band_eV": 3.97, "below_conduction_band_eV": 2.03}, {"charges": "-1/-2", "above_valence_band_eV": 5.71, "below_conduction_band_eV": 0.29}, {"charges": "-2/-3", "above_valence_band_eV": 5.98, "below_conduction_band_eV": 0.03}], "capture_of_a_carrier": {"charge_before": 0, "captures": "hole", "zero_phonon_line_eV": 3.72, "relaxation_energy_eV": 0.95, "mean_phonon_energy_meV": 65, "huang_rhys_factor": 14.6, "classical_barrier_to_nonradiative_capture_eV": 2.02, "emission_peak_if_radiative_eV": 2.77, "emission_width_at_300_K_eV": 0.64}}}}, "agreement": "The functionals r²SCAN, HSE06 and DD-RSH-CAM agree that this defect can turn positive (a donor level) or negative (an acceptor level), but not on its charges: in r²SCAN and HSE06 it is stable at a charge of +1, 0, −1 and −2; in DD-RSH-CAM at +1, 0, −1, −2 and −3. A level counts here however deep it is, and needn't dope the crystal. Of the levels that can be compared, (+1/0) differs most: r²SCAN, HSE06 and DD-RSH-CAM put it 57%, 59% and 62% of the way up their gaps, and differ by 5% of the gap. These results aren't independent: the hybrids start from r²SCAN's structures and spins, or from each other's, and try no other charge, and r²SCAN takes HSE06's band edges.", "formation_energy_from_the_elements_in_mid_gap": {"about": "The guest comes from its element at 0 K, and any atom that it replaces returns to its own, so no compound limits their chemical potentials. The Fermi level is in the middle of HSE06's gap, and each method has its own lowest charge there. The elements have r²SCAN's structures and magnetic orders in each method, but for weak moments and moves worth under 0.05 eV, and any change that r²SCAN found in a larger supercell is added in each. Unless it's noted otherwise, the r²SCAN and rev-vdW-DF2 values are VASP's, shifted by our DFT code's difference from it on single points in r²SCAN. The HSE06 value comes from the same code and supercells as its levels, with no dispersion forces. The rev-vdW-DF2 value comes from single points in VASP on r²SCAN's structures and spins, at each charge within 0.5 eV of the lowest in r²SCAN. HSE06's and rev-vdW-DF2's formation energies haven't been checked against measurements.", "r²SCAN": {"program": "VASP, shifted towards our DFT code", "charge": 1, "energy_eV": 6.04}, "HSE06": {"program": "our DFT code", "charge": 1, "energy_eV": 6.11, "by_charge_with_fermi_level_at_valence_band_top_eV": {"+1": 3.44, "0": 6.59, "−1": 9.96, "−2": 15.12}}, "rev-vdW-DF2": {"program": "VASP, shifted towards our DFT code", "charge": 1, "energy_eV": 6.08}, "agreement": {"on_the_sign": "they agree", "spread_eV": 0.07, "spread_as_percent_of_the_mean_size": 1}}, "explaining_quantities": {"about": "These are for the first supercell, and the charges that came out stable, except those whose energy is only an estimate. Each functional relaxes from the last one's structure, and stops once it's predicted to gain under 8 meV more (16 in r²SCAN, after its first step), so distances may be a few hundredths of an Å off its own minimum, or still the last one's. One k-point can split bonds that should be equal, by as much as 6% for a soft centre in a narrow gap, and so a splitting of that size doesn't show a real distortion. A guest's move off its site may be false too. Orbitals are Kohn–Sham ones at the supercell's one k-point, which misses the band edges, and count from that functional's own valence-band top with no correction for the cell's charge, so they aren't transition levels. The nearest atoms needn't all be bonded.", "host_band_edges_on_r²SCAN's_structure_with_the_mean_potentials_aligned": {"r²SCAN": {"valence_band_top_eV": 0.0, "conduction_band_bottom_eV": 4.67}, "HSE06": {"valence_band_top_eV": -0.62, "conduction_band_bottom_eV": 4.72}}, "host_static_permittivity_in_r²SCAN_principal_values": [8.4, 8.5, 10.1], "r²SCAN": {"moments_and_shares": "within VASP's atomic spheres", "nearest_atoms_of_the_replaced_atom_Å": {"N": [1.87, 1.87, 1.93, 1.95]}, "by_charge": {"+1": {"nearest_atoms_Å": {"N": [2.1, 2.11, 2.15, 2.2]}, "guest_off_its_site_Å": 0.03, "largest_move_of_a_host_atom_Å": 0.25, "the_cell's_moment_μB": 0, "highest_filled_orbital": {"eV": -0.11, "percent_on_the_guest": 1}, "lowest_empty_orbital": {"eV": 3.06, "percent_on_the_guest": 28}}, "0": {"no_atom_moved_in_this_functional": true, "nearest_atoms_Å": {"N": [2.22, 2.22, 2.29, 2.39]}, "guest_off_its_site_Å": 0.07, "largest_move_of_a_host_atom_Å": 0.47, "the_cell's_moment_μB": 1, "moment_on_the_guest_μB": 0.14, "highest_filled_orbital": {"eV": 2.09, "percent_on_the_guest": 26}, "lowest_empty_orbital": {"eV": 2.86, "percent_on_the_guest": 26}}, "-1": {"no_atom_moved_in_this_functional": true, "nearest_atoms_Å": {"N": [2.29, 2.3, 2.41, 2.54]}, "guest_off_its_site_Å": 0.08, "largest_move_of_a_host_atom_Å": 0.62, "the_cell's_moment_μB": 0, "highest_filled_orbital": {"eV": 2.2, "percent_on_the_guest": 22}, "lowest_empty_orbital": {"eV": 4.54, "percent_on_the_guest": 27}}, "-2": {"nearest_atoms_Å": {"N": [2.43, 2.44, 2.45, 2.49], "Al": [3.01], "Sc": [3.02, 3.03]}, "guest_off_its_site_Å": 0.27, "largest_move_of_a_host_atom_Å": 0.72, "the_cell's_moment_μB": 1, "moment_on_the_guest_μB": 0.15, "highest_filled_orbital": {"eV": 3.38, "percent_on_the_guest": 30}, "lowest_empty_orbital": {"eV": 4.28, "percent_on_the_guest": 31}}}}, "HSE06": {"moments_and_shares": "Hirshfeld's and Voronoi's, in our DFT code", "nearest_atoms_of_the_replaced_atom_Å": {"N": [1.88, 1.88, 1.93, 1.96]}, "by_charge": {"+1": {"nearest_atoms_Å": {"N": [2.09, 2.09, 2.13, 2.18]}, "guest_off_its_site_Å": 0.02, "largest_move_of_a_host_atom_Å": 0.23, "the_cell's_moment_μB": 0, "highest_filled_orbital": {"eV": -0.14, "percent_on_the_guest": 1}, "lowest_empty_orbital": {"eV": 4.14, "percent_on_the_guest": 25}}, "0": {"nearest_atoms_Å": {"N": [2.19, 2.19, 2.27, 2.38]}, "guest_off_its_site_Å": 0.07, "largest_move_of_a_host_atom_Å": 0.46, "the_cell's_moment_μB": 1, "moment_on_the_guest_μB": 0.19, "highest_filled_orbital": {"eV": 2.43, "percent_on_the_guest": 23}, "lowest_empty_orbital": {"eV": 3.81, "percent_on_the_guest": 22}}, "-1": {"nearest_atoms_Å": {"N": [2.26, 2.26, 2.4, 2.56]}, "guest_off_its_site_Å": 0.07, "largest_move_of_a_host_atom_Å": 0.62, "the_cell's_moment_μB": 0, "highest_filled_orbital": {"eV": 2.48, "percent_on_the_guest": 20}, "lowest_empty_orbital": {"eV": 5.39, "percent_on_the_guest": 21}}, "-2": {"nearest_atoms_Å": {"N": [2.42, 2.43, 2.44, 2.49], "Al": [3.02]}, "guest_off_its_site_Å": 0.26, "largest_move_of_a_host_atom_Å": 0.7, "the_cell's_moment_μB": 1, "moment_on_the_guest_μB": 0.28, "highest_filled_orbital": {"eV": 3.75, "percent_on_the_guest": 26}, "lowest_empty_orbital": {"eV": 5.05, "percent_on_the_guest": 25}}}}, "DD-RSH-CAM": {"moments_and_shares": "Hirshfeld's and Voronoi's, in our DFT code", "nearest_atoms_of_the_replaced_atom_Å": {"N": [1.87, 1.87, 1.94, 1.96]}, "by_charge": {"+1": {"nearest_atoms_Å": {"N": [2.09, 2.09, 2.13, 2.18]}, "guest_off_its_site_Å": 0.02, "largest_move_of_a_host_atom_Å": 0.22, "the_cell's_moment_μB": 0, "highest_filled_orbital": {"eV": -0.16, "percent_on_the_guest": 1}, "lowest_empty_orbital": {"eV": 5.11, "percent_on_the_guest": 25}}, "0": {"nearest_atoms_Å": {"N": [2.19, 2.19, 2.27, 2.39]}, "guest_off_its_site_Å": 0.07, "largest_move_of_a_host_atom_Å": 0.47, "the_cell's_moment_μB": 1, "moment_on_the_guest_μB": 0.17, "highest_filled_orbital": {"eV": 2.55, "percent_on_the_guest": 25}, "lowest_empty_orbital": {"eV": 4.81, "percent_on_the_guest": 22}}, "-1": {"nearest_atoms_Å": {"N": [2.26, 2.27, 2.41, 2.58]}, "guest_off_its_site_Å": 0.08, "largest_move_of_a_host_atom_Å": 0.65, "the_cell's_moment_μB": 0, "highest_filled_orbital": {"eV": 2.6, "percent_on_the_guest": 21}, "lowest_empty_orbital": {"eV": 6.18, "percent_on_the_guest": 23}}, "-2": {"nearest_atoms_Å": {"N": [2.42, 2.43, 2.44, 2.51], "Al": [3.02]}, "guest_off_its_site_Å": 0.25, "largest_move_of_a_host_atom_Å": 0.7, "the_cell's_moment_μB": 1, "moment_on_the_guest_μB": 0.28, "highest_filled_orbital": {"eV": 3.94, "percent_on_the_guest": 27}, "lowest_empty_orbital": {"eV": 5.93, "percent_on_the_guest": 26}}, "-3": {"nearest_atoms_Å": {"N": [2.48, 2.48, 2.5, 2.71], "Al": [2.91, 2.94, 3.0], "Sc": [2.92, 3.01]}, "guest_off_its_site_Å": 0.39, "largest_move_of_a_host_atom_Å": 0.84, "the_cell's_moment_μB": 0, "highest_filled_orbital": {"eV": 3.83, "percent_on_the_guest": 28}, "lowest_empty_orbital": {"eV": 6.45, "percent_on_the_guest": 18}}}}}, "structure": {"host": {"relaxed_in": "r²SCAN", "relaxed_by": "our DFT code", "cell": {"a": 10.037, "b": 6.322, "c": 7.426, "beta": 132.42}, "sites": [["Sc", "2a", 0, 0, 0], ["Al", "2a", 0.0914, 0, 0.6677], ["Al", "2a", 0.5068, 0, 0.0055], ["Al", "2a", 0.5827, 0, 0.6645], ["Al", "4b", 0.2545, 0.253, 0.5017], ["Al", "4b", 0.3413, 0.2476, 0.1728], ["N", "2a", 0.2063, 0, 1.0004], ["N", "2a", 0.2828, 0, 0.6684], ["N", "2a", 0.7005, 0, 0.0034], ["N", "2a", 0.7621, 0, 0.6476], ["N", "4b", 0.0329, 0.2643, 0.1804], ["N", "4b", 0.4455, 0.2523, 0.5034]], "starting_structure": "an ordered model of a disordered alloy, made by putting other elements into a structure from the Materials Project or the Crystallography Open Database and relaxing it with the learned potential PET-OMat"}, "defect_in_r²SCAN": {"supercell_vectors_Å": [[-5.012, 6.322, 5.48], [5.012, 6.322, -5.48], [-5.026, 6.322, -5.484]], "the_16_nearest_atoms_from_the_guest_by_charge_Å": {"+1": [["N", -0.71, -1.64, 1.11], ["N", -0.71, 1.64, 1.11], ["N", -0.64, 0.0, -2.05], ["N", 2.2, 0.0, 0.01], ["N", -2.96, 0.0, 0.0], ["Al", -2.55, 0.0, -1.87], ["Al", 2.55, 0.0, -1.9], ["Al", -2.58, -1.6, 0.97], ["Al", -2.59, 1.6, 0.97], ["Sc", -0.03, -3.2, 0.0], ["Sc", -0.03, 3.2, 0.0], ["Al", 2.6, -1.63, 0.98], ["Al", 2.6, 1.64, 0.98], ["Al", 0.01, -1.59, 2.82], ["Al", 0.01, 1.59, 2.82], ["Al", 0.0, -1.64, -2.8]], "0": [["N", -0.79, 1.7, 1.19], ["N", -0.79, -1.7, 1.19], ["N", -0.75, 0.0, -2.16], ["N", 2.38, 0.0, 0.05], ["N", -3.02, 0.0, 0.02], ["Al", 2.54, 0.0, -1.86], ["Sc", -0.07, 3.17, 0.04], ["Sc", -0.07, -3.17, 0.04], ["Al", -2.61, 0.0, -1.86], ["Al", -0.05, 1.63, -2.78], ["Al", -0.05, -1.63, -2.78], ["Al", 2.6, 1.63, 1.01], ["Al", 2.6, -1.63, 1.01], ["Al", -2.64, 1.59, 1.01], ["Al", -2.64, -1.59, 1.01], ["Al", -0.03, 1.6, 2.86]], "-1": [["N", -0.82, 1.74, 1.25], ["N", -0.83, -1.74, 1.26], ["N", -0.79, 0.01, -2.28], ["N", 2.54, 0.01, 0.07], ["N", -3.0, 0.0, 0.02], ["Sc", -0.07, -3.13, 0.07], ["Al", 2.55, 0.01, -1.83], ["Sc", -0.07, 3.14, 0.07], ["Al", -2.6, 0.01, -1.87], ["Al", -0.06, -1.62, -2.77], ["Al", -0.06, 1.63, -2.78], ["Al", 2.62, -1.61, 1.03], ["Al", -2.64, -1.59, 1.03], ["Al", -2.64, 1.59, 1.03], ["Al", 2.62, 1.62, 1.03], ["Al", -0.03, -1.6, 2.88]], "-2": [["N", -0.92, -1.68, 1.5], ["N", -0.92, 1.7, 1.5], ["N", -0.91, 0.01, -2.28], ["N", 2.48, 0.01, 0.22], ["Al", 2.49, 0.01, -1.68], ["Sc", -0.14, -3.0, 0.24], ["Sc", -0.14, 3.02, 0.24], ["Al", -0.13, -1.63, -2.59], ["Al", -0.13, 1.65, -2.59], ["N", -3.08, 0.01, 0.17], ["Al", -2.67, 0.01, -1.73], ["Al", 2.55, -1.6, 1.19], ["Al", 2.55, 1.61, 1.19], ["Al", -2.7, -1.56, 1.22], ["Al", -2.7, 1.58, 1.22], ["Al", -0.11, -1.58, 3.09]]}}}, "notes": {"on all the methods": ["Charges from +1 to −5 were calculated, in a supercell of 64 atoms whose images lie 9.8 Å apart. There, at one mean-value k-point, away from Γ, VASP relaxed 109 defect structures with PBEsol, and then, with r²SCAN, the best at each charge that the defect held. A relaxation stops, often at its first step in the second functional, once it is predicted to gain under 4 meV more in the first or 8 meV in the second (16 after its first step), and that gain is counted. One that runs out of steps may have up to 50 meV left. The size correction (after Kumagai and Oba) uses a static permittivity of 8.4 to 10.1 by axis. Of the structures in PBEsol, 20 began from random distortions on the reported site, at charges of +1, 0, −1, −2 and −3. Where PBEsol left other forms near the best there, the lowest few were relaxed in r²SCAN too. Last, three in PBEsol began from the best structure of a nearby charge. That stage found no clearly lower state that is counted. Each of three sites of Al had its own search through the charges. The numbers here are for the site Al2, on which the defect costs least in r²SCAN, to within 0.05 eV, at a charge of 0. Of the five sites that Al has, only three were calculated.", "The levels on the other sites are only for information, and are from r²SCAN's energies in the first supercell, counted from HSE06's valence-band top. On Al1 it costs 0.01 eV more in mid-gap, and has (+1/0) at 3.19 eV; (0/−1) at 3.39 eV. On Al4 it costs 0.35 eV more in mid-gap, and has (+1/0) at 3.33 eV; (0/−1) at 3.59 eV; (−1/−2) at 5.13 eV.", "Only the nearest neighbours are listed, so longer bonds may be left out.", "An element's sites are numbered in the order in which the structure lists them.", "Every value leaves out spin–orbit coupling, which in r²SCAN hardly changes the host's gap.", "The host was relaxed with its symmetry kept. On a coarser k-mesh that both codes took, VASP's gap with the supercell's PAW files differs from our DFT code's in HSE06 by −0.011 eV (−0.2%), and in DD-RSH-CAM by −0.051 eV (−0.8%). The conduction-band bottom is set by our DFT code's gap, so depths below it from VASP's cells would change by as much against VASP's own.", "DD-RSH-CAM's share of exact exchange comes from the electronic permittivity in r²SCAN, and wasn't made self-consistent. Fitted to the screening in the random-phase approximation on r²SCAN's bands, its inverse range is 1.42 Å⁻¹.", "The search can still miss a lower structure. In 91 settled defects of a random sample, twelve further random starting structures at each charge that they held lowered the least energy at some Fermi level by over 0.1 eV in 11, in r²SCAN's first supercell. The median of those falls was 0.4 eV (17% of the gap), and the largest 1.9 eV. Counting unstable charges too, 27 of 424 states fell by over 0.1 eV. This record's values include no such further random structures.", "To scale any error here, 0.1 eV is 1.9% of this crystal's gap in HSE06. The tests and other runs of ours that the methods' notes cite mostly used earlier builds of the programs."], "on r²SCAN": ["Aligned by the mean electrostatic potential, HSE06's valence-band top lies 0.62 eV below r²SCAN's, and its conduction-band bottom 0.05 eV above r²SCAN's, whose gap is 4.67 eV with the supercell's settings. Unless it is said below, a deep level stays put while those edges move, so its depth changes by that edge's shift.", "With r²SCAN, VASP also relaxed the states that are stable or nearly so in a larger supercell, of 128 atoms whose images lie 11.9 Å apart, and corrected them likewise. That changed their energies by +0.06 eV at +1, +0.15 eV at 0, +0.26 eV at −1, +0.38 eV at −2 and +0.61 eV at −3. The results include those changes, while the structures and the relaxation that follows a capture are the first cell's. Any other charge takes the change of the nearest one that was repeated. Counting from the valence-band top, the first cell alone gave (+1/0) at 2.97 eV; (0/−1) at 3.31 eV; (−1/−2) at 5.12 eV; (−2/−3) at 5.34 eV. A still larger cell might move (0/−1) and (−1/−2) by up to as much again, either way.", "At a charge of +1, it has 4 N at 2.10 to 2.20 Å, where Al had 4 N at 1.87 to 1.95 Å. At a charge of 0, with one unpaired electron and 87% of the atoms' spin on four N and one Pb, it has 4 N at 2.22 to 2.39 Å, where Al had 4 N at 1.87 to 1.95 Å. At a charge of −1, it has 4 N at 2.29 to 2.54 Å, where Al had 4 N at 1.87 to 1.95 Å. At a charge of −2, with one unpaired electron and 54% of the atoms' spin on one Pb and two N, it has 4 N at 2.43 to 2.49 Å, where Al had 4 N at 1.87 to 1.95 Å, and lies 0.3 Å off the site, and 2 N atoms have moved 0.6 to 0.7 Å away from the defect's site.", "These energies put the crystal 84 meV per atom above its competing phases of other formulas, so it is taken as level with them, which narrows the chemical potentials' range or fixes them.", "At a charge of 0 the defect can capture a hole from the valence-band top, which frees 3.06 eV. The atoms then move, by 1.5 amu^½ Å in mass-weighted distance, and give 0.82 eV to phonons, so the emission peaks at 2.24 eV. Of that relaxation, 0.22 eV is the correction for the cell's size, mostly for the ions' polarisation beyond it. The motion and its forces are only those within the cell. By the forces that set off that motion, the phonons' mean energy is 64 meV, and so the Huang–Rhys factor is 13. That makes the band 0.54 eV wide at half its height in the cold, and 0.59 eV at 300 K. The two states' parabolas cross 1.5 eV up, which is the classical barrier to capture without light. Any error in HSE06's gap passes into these energies. Stiff modes rule the phonons' mean energy, so the Huang–Rhys factor is a lower bound. The hole is taken from its band's edge, though by this method it first traps itself in this crystal, by 0.40 eV, which would lower the zero-phonon line by as much. In our tests of an earlier version of this method in GaN, emission peaks were 0.15 to 0.9 eV too low, or 4 to 26% of its gap.", "Spin–orbit coupling is left out, and could move a level in the 6p shell of Pb by half an eV or more, though hardly one in its 6s shell. That near the conduction-band bottom, and at so high a charge, (−1/−2) may not lie in the gap at all, given the error of the correction for the cell's size.", "With the Fermi level at the valence-band top, the formation energy is 24.61 eV at a charge of −4 and 30.64 eV at −5. By these runs those charges are never stable, and in a larger cell the defect may not keep them.", "N₂ is taken as no richer than at 1000 K and 1 bar, and all else is at 0 K. No growth is in equilibrium with so unstable a crystal. ", "The supercell's shape and volume were held, and the strain around this Pb reaches its images, so the formation energies may be too high or too low.", "HSE06 often makes so wide a gap too narrow, by a few tenths of an eV or, in the widest, by over 2 eV, so levels may lie further from one edge or both than is given, and one just inside the true gap may be missed. The edges' error also passes into the formation energies of charged states, and of those with a shallow or localised carrier.", "The chemical potentials rest on energies at 0 K in r²SCAN, by our DFT code, of the elements, the host and any competing phases, each relaxed within its symmetry and searched for lower magnetic states in small cells. Those phases were picked from lists of known and predicted crystals by earlier calculations and learned potentials' estimates, so one may have been missed. Unmeasured cells that seem to be only the host with a little of the guest weren't counted."], "on HSE06": ["Our DFT code then relaxed the perfect cell and seven of the defect's structures in HSE06, on the same lattice. The perfect cell's atoms moved by up to 0.01 Å, which gained 0.01 eV, and the defect's structures were given the same moves beforehand. The valence-band top and the gap of 5.35 eV are HSE06's by our DFT code for the crystal's own cell, whose atoms were relaxed likewise, but on a k-mesh and with its symmetry kept. That hardly changed the gap.", "At each structure's end our DFT code searched for a lower electronic state, with the net spin free. The atoms were held in that search, so it can miss a state that is lower only once they have moved. For the states that count it found none more than 0.03 eV lower.", "With r²SCAN, VASP also relaxed the states that are stable or nearly so in a larger supercell, of 128 atoms whose images lie 11.9 Å apart, and corrected them likewise. That changed their energies by +0.06 eV at +1, +0.15 eV at 0, +0.26 eV at −1, +0.38 eV at −2 and +0.61 eV at −3. HSE06 wasn't run in that cell, and its energies at those charges are given the same changes. A still larger cell might move a level by up to as much again, either way. Any other charge takes the change of the nearest one that was repeated.", "As the Fermi level rises through the gap, the defect's charge goes from +1 to 0, then −1, then −2. (+1/0) lies 3.15 eV above the valence-band top and 2.19 eV below the conduction-band bottom. (0/−1) lies 3.37 eV above the valence-band top and 1.97 eV below the conduction-band bottom. (−1/−2) lies 5.16 eV above the valence-band top and 0.18 eV below the conduction-band bottom.", "Counting from the valence-band top, the study from r²SCAN's energies, in the same gap, has (+1/0) at 3.06 eV; (0/−1) at 3.42 eV; (−1/−2) at 5.23 eV.", "At a charge of +1, it has 4 N at 2.09 to 2.18 Å, where Al had 4 N at 1.88 to 1.95 Å. At a charge of 0, with one unpaired electron and 81% of the atoms' spin on four N and one Pb, it has 4 N at 2.19 to 2.38 Å, where Al had 4 N at 1.88 to 1.95 Å. At a charge of −1, it has 4 N at 2.26 to 2.56 Å, where Al had 4 N at 1.88 to 1.95 Å. At a charge of −2, with one unpaired electron, it has 4 N at 2.42 to 2.49 Å, where Al had 4 N at 1.88 to 1.95 Å, and lies 0.3 Å off the site.", "The defect's own relaxation in HSE06 gained 0.01 eV at +1, 0.02 eV at 0, 0.02 eV at −1, 0.01 eV at −2, 0.02 eV at −3, 0.02 eV at −4 and 0.01 eV at −5.", "At a charge of 0 the defect can capture a hole from the valence-band top, which frees 3.15 eV. The atoms then move, by 1.6 amu^½ Å in mass-weighted distance, and give 0.90 eV to phonons, so the emission peaks at 2.25 eV. Of that relaxation, 0.23 eV is the correction for the cell's size, mostly for the ions' polarisation beyond it. The motion and its forces are only those within the cell. By the forces that set off that motion, the phonons' mean energy is 65 meV, and so the Huang–Rhys factor is 14. That makes the band 0.57 eV wide at half its height in the cold, and 0.62 eV at 300 K. The two states' parabolas cross 1.4 eV up, which is the classical barrier to capture without light. Any error in HSE06's gap passes into these energies. Stiff modes rule the phonons' mean energy, so the Huang–Rhys factor is a lower bound. This hybrid's light, as it's calculated here, wasn't checked against measurement.", "Spin–orbit coupling is left out, and could move a level in the 6p shell of Pb by half an eV or more, though hardly one in its 6s shell. That near the conduction-band bottom, and at so high a charge, (−1/−2) may not lie in the gap at all, given the error of the correction for the cell's size.", "The charge 0 is stable by only 0.11 eV, which is within this method's error, so it may not be stable at all. HSE06 often makes so wide a gap too narrow, by a few tenths of an eV or, in the widest, by over 2 eV, so levels may lie further from one edge or both than is given, and one just inside the true gap may be missed."], "on DD-RSH-CAM": ["Our DFT code then relaxed the perfect cell and seven of the defect's structures in DD-RSH-CAM, on the same lattice. The perfect cell's atoms moved by up to 0.01 Å, which gained 0.01 eV, and the defect's structures were given the same moves beforehand. The valence-band top and the gap of 6.00 eV are DD-RSH-CAM's by our DFT code for the crystal's own cell, whose atoms were relaxed likewise, but on a k-mesh and with its symmetry kept. That hardly changed the gap. DD-RSH-CAM's share of exact exchange falls from 100% at short range to 22% at long range, which is the inverse of the crystal's electronic permittivity, and is half way between at 0.3 Å.", "At each structure's end our DFT code searched for a lower electronic state, with the net spin free. The atoms were held in that search, so it can miss a state that is lower only once they have moved. For the states that count it found none more than 0.03 eV lower.", "With r²SCAN, VASP also relaxed the states that are stable or nearly so in a larger supercell, of 128 atoms whose images lie 11.9 Å apart, and corrected them likewise. That changed their energies by +0.06 eV at +1, +0.15 eV at 0, +0.26 eV at −1, +0.38 eV at −2 and +0.61 eV at −3. DD-RSH-CAM wasn't run in that cell, and its energies at those charges are given the same changes. A still larger cell might move a level by up to as much again, either way. Any other charge takes the change of the nearest one that was repeated.", "As the Fermi level rises through the gap, the defect's charge goes from +1 to 0, then −1, then −2, then −3. (+1/0) lies 3.72 eV above the valence-band top and 2.28 eV below the conduction-band bottom. (0/−1) lies 3.97 eV above the valence-band top and 2.03 eV below the conduction-band bottom. (−1/−2) lies 5.71 eV above the valence-band top and 0.29 eV below the conduction-band bottom. (−2/−3) lies 5.98 eV above the valence-band top and 0.03 eV below the conduction-band bottom.", "Counting from the valence-band top, the study from r²SCAN's energies, in HSE06's gap of 5.3 eV, has (+1/0) at 3.06 eV; (0/−1) at 3.42 eV; (−1/−2) at 5.23 eV. That puts (+1/0) 2.28 eV, (0/−1) 1.93 eV and (−1/−2) 0.11 eV below HSE06's conduction-band bottom.", "At a charge of +1, it has 4 N at 2.09 to 2.18 Å, where Al had 4 N at 1.87 to 1.96 Å. At a charge of 0, with one unpaired electron and 83% of the atoms' spin on four N and one Pb, it has 4 N at 2.19 to 2.39 Å, where Al had 4 N at 1.87 to 1.96 Å. At a charge of −1, it has 4 N at 2.26 to 2.58 Å, where Al had 4 N at 1.87 to 1.96 Å. At a charge of −2, with one unpaired electron, it has 4 N at 2.42 to 2.51 Å, where Al had 4 N at 1.87 to 1.96 Å, and lies 0.3 Å off the site. At a charge of −3, it has 4 N at 2.48 to 2.71 Å, 3 Al at 2.91 to 3.00 Å and 2 Sc at 2.92 to 3.01 Å, where Al had 4 N at 1.87 to 1.96 Å, 2 Al at 3.10 to 3.20 Å and 1 Sc at 3.16 Å, and lies 0.4 Å off the site, and 2 N atoms have moved 0.6 to 0.8 Å away from the defect's site.", "The defect's own relaxation in DD-RSH-CAM gained 0.01 eV at +1, 0.02 eV at 0, 0.03 eV at −1, 0.02 eV at −2, 0.03 eV at −3, 0.03 eV at −4 and 0.02 eV at −5.", "At a charge of 0 the defect can capture a hole from the valence-band top, which frees 3.72 eV. The atoms then move, by 1.7 amu^½ Å in mass-weighted distance, and give 0.95 eV to phonons, so the emission peaks at 2.77 eV. Of that relaxation, 0.24 eV is the correction for the cell's size, mostly for the ions' polarisation beyond it. The motion and its forces are only those within the cell. By the forces that set off that motion, the phonons' mean energy is 65 meV, and so the Huang–Rhys factor is 15. That makes the band 0.59 eV wide at half its height in the cold, and 0.64 eV at 300 K. The two states' parabolas cross 2.0 eV up, which is the classical barrier to capture without light. Any error in DD-RSH-CAM's gap passes into these energies. Stiff modes rule the phonons' mean energy, so the Huang–Rhys factor is a lower bound. This hybrid's light, as it's calculated here, wasn't checked against measurement.", "Spin–orbit coupling is left out, and could move a level in the 6p shell of Pb by half an eV or more, though hardly one in its 6s shell. That near the conduction-band bottom, and at so high a charge, (−1/−2) and (−2/−3) may not lie in the gap at all, given the error of the correction for the cell's size."]}, "run_times": ["HSE06 single point, with a search for lower states, in our DFT code, 2 runs (64 atoms): 50 to 113 s each on 8 vCPUs (AMD EPYC).", "HSE06 relaxation, with a search for lower states, in our DFT code, 8 runs (64 atoms): 65 to 707 s each on 8 vCPUs (AMD EPYC, Intel Xeon).", "HSE06 band edges of the host in our DFT code (16 atoms): 15 s on 16 vCPUs (AMD EPYC).", "HSE06 relaxation of the host's own cell in our DFT code (16 atoms): 73 s on 8 vCPUs (Intel Xeon).", "HSE06 band edges of the host in our DFT code (16 atoms): 43 s on 8 vCPUs (AMD EPYC).", "DD-RSH-CAM single point, with a search for lower states, in our DFT code, 2 runs (64 atoms): 91 to 198 s each on 8 vCPUs (AMD EPYC).", "DD-RSH-CAM relaxation, with a search for lower states, in our DFT code, 8 runs (64 atoms): 95 to 1,250 s each on 8 vCPUs (AMD EPYC, Intel Xeon).", "DD-RSH-CAM band edges of the host in our DFT code (16 atoms): 23 s on 16 vCPUs (AMD EPYC).", "DD-RSH-CAM relaxation of the host's own cell in our DFT code (16 atoms): 127 s on 8 vCPUs (Intel Xeon).", "DD-RSH-CAM band edges of the host in our DFT code (16 atoms): 192 s on 8 vCPUs (Intel Xeon).", "HSE06 single point of a reference in our DFT code, 2 runs (1 atoms): 12 to 34 s each on 8 vCPUs (AMD EPYC).", "r²SCAN single point, with a search for lower states, in our DFT code, 5 runs (64 atoms): 20 to 95 s each on 8 vCPUs (AMD EPYC, Intel Xeon).", "r²SCAN single point of a reference in our DFT code, 2 runs (1 atoms): 3 s each on 8 vCPUs (AMD EPYC).", "G₀W₀ of the host in our DFT code (16 atoms): 19 s on 16 vCPUs (AMD EPYC).", "G₀W₀ of a doped supercell in our DFT code, 2 runs (64 atoms): 25 to 100 s each on 16 vCPUs (AMD EPYC)."]}